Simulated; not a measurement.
{"material": "amorphous Si₆₇B₁₉Al₁₄ oxynitride with 60% N", "nominal_atomic_percent": {"Al": 5.81, "B": 7.88, "N": 35.12, "O": 23.41, "Si": 27.78}, "how_its_cells_were_made": "The learned potential PET-MAD-S 1.6 cooled 6 melts of about 101 atoms (starting temperature 4000 to 4300 K) at 110 to 120 K/ps, with its pressure corrected to DFT's, to 45% of their starting temperature, and then to 300 K in a few ps. VASP, in r²SCAN+rVV10 without spin, then relaxed each glass's atoms and volume at 0 K. Springs kept the hot anions from pairing. So fast a quench leaves more disorder than a real glass has, and the composition may really crystallise or unmix.", "cell": "Number 6 of 6. One cell's values scatter about the glass's.", "atoms_in_the_cell": {"Al": 6, "B": 8, "N": 34, "O": 24, "Si": 27}, "structure": {"method": "A learned potential's quench, last relaxed in r²SCAN+rVV10 by our DFT code.", "cubic_cell_side_angstrom": 10.553, "positions_angstrom": {"Al": [[4.58, 4.96, 9.08], [7.1, 6.28, 10.21], [6.51, 0.72, 3.33], [4.03, 7.8, 9.65], [2.57, 0.75, 6.1], [7.36, 1.56, 6.03]], "B": [[1.04, 1.46, 9.04], [8.15, 8.17, 7.23], [5.72, 7.76, 6.37], [6.22, 9.63, 8.05], [0.87, 7.04, 2.57], [8.88, 0.05, 4.7], [0.46, 5.19, 4.19], [10.35, 7.69, 8.25]], "N": [[0.36, 2.83, 6.49], [7.43, 10.29, 4.62], [4.4, 5.91, 2.17], [1.78, 4.68, 7.23], [9.31, 7.34, 7.31], [1.16, 0.73, 5.02], [6.06, 9.99, 0.66], [7.63, 5.09, 6.58], [3.11, 2.43, 6.16], [5.19, 3.99, 5.49], [2.69, 7.33, 6.41], [3.23, 8.11, 3.64], [5.54, 8.3, 4.94], [3.91, 8.44, 0.89], [6.55, 5.26, 3.92], [7.68, 9.25, 8.02], [2.78, 9.01, 8.64], [6.95, 5.09, 1.15], [1.08, 1.87, 2.38], [4.94, 3.33, 8.22], [1.27, 0.55, 10.14], [3.52, 9.85, 5.78], [7.89, 7.91, 10.32], [7.62, 2.43, 7.7], [5.24, 8.62, 7.55], [1.67, 4.16, 4.37], [9.83, 10.14, 3.72], [9.57, 4.68, 8.03], [4.89, 10.31, 3.11], [1.06, 0.61, 7.75], [9.08, 0.85, 5.85], [1.03, 6.63, 3.98], [10.31, 8.92, 9.02], [6.55, 2.19, 10.23]], "O": [[5.35, 6.41, 6.49], [0.86, 6.87, 8.41], [6.75, 2.27, 4.3], [8.42, 0.14, 10.21], [3.5, 0.69, 1.0], [8.25, 9.34, 1.91], [4.95, 3.33, 2.66], [10.32, 7.74, 2.18], [6.44, 7.54, 2.08], [8.39, 7.87, 4.01], [7.17, 4.62, 9.33], [7.39, 1.35, 1.97], [7.28, 7.81, 6.21], [5.61, 1.52, 6.56], [1.5, 10.07, 2.27], [3.25, 6.18, 8.87], [2.47, 3.94, 1.68], [5.89, 0.29, 8.61], [0.78, 2.79, 9.15], [1.88, 6.83, 1.67], [0.03, 4.64, 2.85], [5.42, 6.52, 9.65], [4.71, 4.09, 0.18], [10.04, 5.31, 5.27]], "Si": [[4.3, 9.29, 4.34], [8.64, 9.26, 9.46], [1.27, 9.82, 8.95], [9.25, 5.69, 6.6], [6.16, 5.96, 2.41], [3.53, 8.81, 7.12], [6.13, 1.96, 8.48], [7.15, 8.64, 4.72], [4.01, 4.33, 1.73], [4.5, 10.0, 1.42], [2.13, 6.24, 7.66], [0.42, 3.77, 7.88], [5.87, 3.63, 3.99], [6.22, 5.33, 5.66], [7.98, 4.04, 7.91], [0.1, 1.2, 6.28], [4.64, 2.86, 6.61], [1.86, 0.75, 1.22], [1.28, 3.55, 2.79], [0.73, 0.46, 3.43], [7.07, 8.65, 1.07], [9.3, 8.73, 2.94], [2.3, 7.31, 4.77], [1.84, 3.51, 5.9], [7.14, 0.81, 0.48], [3.39, 7.33, 2.06], [6.47, 3.8, 0.17]]}}, "density": {"method": "The volume that VASP's r²SCAN+rVV10 gave after the learned potential's quench.", "known_error": "It was 4% from the measured density (root mean square) in 45 oxide glasses and dense films.", "g_per_cm3": 2.64}, "thermal_conductivity": {"method": "Calculated by the harmonic theory of Allen and Feldman, in r²SCAN+rVV10 without spin, by our plane-wave PAW DFT code. That relaxed the cell's atoms again at its volume, to 0.003 eV/Å, and found its force constants by perturbation theory, at 500 eV and Γ. They were interpolated to 4×4×4 wavevectors, with the long-ranged forces of the Born charges. A mode's diffusivity sums its couplings to the others by the heat flux, and we gave that sum's delta function a Gaussian's standard deviation of 1.9 meV, which is four spacings of the lower half of the modes. The modes have Bose–Einstein statistics, and the structure is frozen at every temperature. Anharmonicity, the long free paths of sound waves, any electrons' heat and a film's interfaces are left out.", "known_error": "It usually reads low, and it failed its check on films. For about 55 bulk oxide glasses at room temperature, it gave a median 0.8 of the measured value, and 0.65 to 1.1 for eight in ten. About a quarter of those were measured as diffusivities, which we multiplied by our own heat capacities. For 19 oxide and nitride films the median was 0.8 too, but that range was 0.5 to 1.6, and it predicted the changes between one laboratory's films no better than assuming none. In–Zn and In–Ga–Zn oxides read 0.45 to 0.75, and no oxide of Hf or Zr could be checked. Other temperatures are nearly unchecked, and the cold values can be much lower still, as Si₃N₄'s was at 100 K.", "cautions": ["Some of these results are doubtful; see the notes after them."], "at_300_k_w_per_m_k": 1.12, "along_x_y_and_z_at_300_k_w_per_m_k": [1.08, 1.2, 1.09], "by_temperature_w_per_m_k": {"100 K": 0.438, "150 K": 0.685, "200 K": 0.874, "250 K": 1.02, "300 K": 1.12, "400 K": 1.27, "500 K": 1.36, "600 K": 1.42}, "notes_on_the_results": {"cautions": ["In this cell, halving or doubling the Gaussian changes the value at 100 K by 11%."]}}, "dielectric_response": {"method": "Perturbation theory in r²SCAN+rVV10 by our DFT code, on a shifted 2×2×2 mesh, with the ions' part from the harmonic modes at Γ. One soft mode can dominate that part in a cell.", "known_error": "These weren't themselves checked against measurements. In 356 oxide cells both constants were a median 2% above those of a method in VASP, whose static constant erred by about 25% against measured oxides. That one was 1.6 to 1.8 times too high for five of nine films with much La or Zr, and only 0.4 to 0.6 of the four highest measured constants, those of Nb₂O₅, SrTa₂O₆, LaLuO₃ and a bismuth borate.", "electronic_dielectric_constant": 3.17, "static_dielectric_constant": 6.47, "mean_born_charges_e": {"Al": 2.79, "B": 2.09, "N": -2.17, "O": -1.86, "Si": 3.14}}, "run_times": ["r²SCAN+rVV10 relaxation, perturbation theory with a field and Allen–Feldman sums in our DFT code (99 atoms): 289 s on 16 vCPUs (AMD EPYC)."]}